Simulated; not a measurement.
{"material": "amorphous SiO₂/largely crystalline HfO₂ with an oxide layer of 75% Zr and 25% B", "family": "dipole layers between amorphous silica and largely crystalline hafnia", "design": {"dopant": "B", "codopant": "Zr", "share": 75}, "added_cations_1e14_per_cm2": {"B": 1.81, "Zr": 5.44}, "method": "Learned potentials made this structure. NEP89 quenched the two films, and PET-MAD relaxed them, and then, with every mass set to 25 u, melted the middle of the stack at 5000 K, held it at 3200 K for 4.5 ps, cooled it to 1400 K in 9 ps and then to 100 K, and relaxed it. r²SCAN at 500 eV (PAW, Γ point, dipole correction) then relaxed it for up to 12 steps, towards 0.12 eV/Å. Atoms tagged 0 stayed where the potentials put them, and those tagged 2 moved as one body. The undoped stacks' and crystalline oxides' values were calculated beforehand in the DFT code, with the same PAW files. A threshold shift is the vacuum step of a blank, which is the same stack with a layer of HfO₂, less this stack's.", "check_against_measurements": "This method missed its check: for six elements, differences between mean shifts were 0.32 V off, where 0.25 was allowed and predicting no change gives 0.44. That supports a large change's direction, and not its size. The other quantities are unchecked. No measured shift was compared for B. No measured shift was compared for Zr.", "limits": "There is no silicon channel, gate metal or fixed charge, and the layer was put at the interface by hand. The potentials have no explicit long-range electrostatics. PET-MAD's energies favour large dipoles more than r²SCAN's do, so it probably exaggerates differences between layers. The slab's free faces can set its gap. The melt's height is fixed by an assumed volume for each oxide, which the added thickness mostly repeats.", "note": "This is one small glass. Its step scatters from glass to glass by 0.6 to 1.2 V, depending on the layer, so only the mean of many is a prediction. A state's shares are as the DFT code divides it among the atoms, and another division would give other shares.", "zero_of_the_shifts": "The blank only adds HfO₂ to HfO₂, which should shift nothing, yet its vacuum step lies 0.26 ± 0.05 V from that of the stack with no layer, for an unknown cause. So the zero of these shifts is unsure by about that much, and those from the blank were mostly more negative than the measured ones. This layer's mean shift is negative from the blank and positive from the stack with no layer, so the calculation doesn't show which way it moves a threshold.", "threshold_shift_of_all_cells_V": {"mean": -0.106, "standard_error": 0.074, "cells": 128, "mean_from_the_stack_with_no_layer": 0.158}, "r2SCAN": {"vacuum_step_hafnia_less_silica_eV": -1.586, "slab_gap_eV": 4.139, "highest_filled_state_shares": {"Si": 0.02, "O": 0.95, "Hf": 0.02, "Zr": 0.01, "B": 0.0}, "lowest_empty_state_shares": {"Si": 0.0, "O": 0.38, "Hf": 0.55, "Zr": 0.07, "B": 0.0}, "threshold_shift_V": -0.327, "largest_force_left_eV_per_angstrom": 0.056, "dopants": {"B": {"effective_coordination_number": 3.0, "oxygen_bond_angstrom": 1.38, "share_of_its_oxygens_on_Si": 0.17, "share_of_its_oxygens_on_Hf": 0.83}, "Zr": {"effective_coordination_number": 5.53, "oxygen_bond_angstrom": 2.105, "share_of_its_oxygens_on_Si": 0.41, "share_of_its_oxygens_on_Hf": 0.69}}, "Si_O_Si_bridges": 40, "oxygens_on_one_Si": 16, "O_O_bonds": 0}, "structure_from_the_learned_potentials": {"cell_angstrom": [10.5, 10.5, 29.0], "elements": "Si Si O O O O Si Si O Si Si Si O O Si O O O O O Si Si Si O Si Si O O Si Si O Si O O O O O Si Si O O O O O O O O O O O Si O Si O O O Si O O O Si O O O O O O O O Si Si O O O O O O O O Hf Hf O Hf Hf O O Hf O O Hf Hf O O O Hf O O O O O O O Hf O O Hf Hf Hf Hf O O Hf Hf O O O Hf Hf O O O O O O Hf O O Hf Hf O O O O Hf O O Hf O O O Hf O Hf O O O O Zr O O O O Zr Zr Zr O B Zr O O O O O O O B Zr", "tags": "01010001011101111101010101100000111011110001101110110101101000011001101012222211222222211221121212121111111222211221222111212212121221111122111111111111111111111111111", "positions_angstrom": [[0.085, 1.847, 6.286], [1.021, 8.12, 9.31], [5.733, 1.923, 8.948], [1.669, 2.712, 11.616], [9.48, 2.924, 5.655], [9.494, 8.159, 6.226], [8.336, 3.964, 6.282], [2.499, 9.572, 11.666], [6.788, 7.422, 5.996], [3.174, 2.18, 11.31], [6.829, 2.152, 10.096], [5.224, 0.066, 15.042], [6.843, 3.628, 5.707], [3.607, 8.36, 11.781], [5.008, 7.864, 11.116], [9.916, 0.716, 14.339], [5.546, 6.327, 11.296], [10.053, 7.929, 13.05], [8.656, 5.58, 6.177], [7.449, 0.544, 18.375], [0.212, 9.227, 6.577], [0.216, 3.434, 11.517], [4.4, 2.756, 8.553], [9.739, 2.639, 12.544], [8.275, 7.118, 6.658], [8.737, 7.004, 9.769], [1.379, 8.996, 10.62], [4.267, 8.167, 5.214], [3.259, 9.254, 5.965], [3.869, 7.798, 8.333], [1.657, 8.867, 5.854], [5.261, 3.991, 5.968], [7.649, 2.217, 14.053], [8.025, 5.755, 10.556], [7.558, 7.226, 13.289], [4.216, 2.88, 5.343], [6.054, 8.993, 11.593], [6.615, 10.325, 12.292], [6.69, 5.119, 11.324], [3.58, 2.981, 9.924], [1.594, 2.156, 5.737], [10.28, 0.24, 6.09], [2.362, 7.375, 8.761], [4.876, 8.054, 9.529], [1.776, 9.76, 13.095], [8.092, 7.309, 8.278], [8.282, 1.741, 9.499], [3.102, 0.523, 11.164], [6.568, 3.714, 10.48], [3.715, 9.208, 7.535], [9.256, 2.162, 14.022], [8.523, 8.199, 10.851], [5.203, 6.975, 5.894], [6.622, 4.546, 12.844], [8.313, 3.641, 7.862], [8.074, 9.778, 12.824], [8.539, 8.246, 12.465], [0.012, 2.103, 7.887], [10.365, 6.98, 9.557], [4.516, 6.73, 7.333], [3.172, 1.799, 6.014], [5.078, 5.465, 5.268], [3.427, 1.845, 7.625], [0.319, 4.948, 12.108], [10.105, 3.472, 10.003], [3.462, 0.288, 5.457], [4.916, 3.97, 7.58], [5.597, 0.306, 13.463], [6.669, 1.138, 11.358], [9.313, 2.744, 8.756], [3.222, 5.247, 14.712], [0.502, 9.185, 8.195], [1.17, 9.928, 16.223], [4.331, 4.368, 21.973], [1.855, 2.613, 23.73], [4.664, 6.118, 23.784], [9.914, 2.611, 23.785], [1.855, 6.115, 23.731], [6.594, 10.07, 15.714], [7.608, 7.872, 19.582], [3.221, 9.615, 22.257], [7.104, 9.616, 23.729], [5.809, 7.864, 23.359], [0.557, 4.36, 23.36], [4.331, 0.866, 21.974], [1.804, 7.866, 21.772], [0.556, 7.862, 23.359], [2.624, 5.956, 13.388], [1.321, 1.514, 17.401], [0.56, 0.861, 23.36], [8.472, 9.614, 22.257], [5.856, 9.206, 19.806], [9.208, 8.158, 18.321], [9.584, 0.862, 21.972], [2.16, 0.902, 19.5], [7.054, 7.861, 21.772], [3.212, 9.694, 20.122], [1.855, 9.613, 23.73], [0.433, 2.277, 19.869], [7.105, 6.117, 23.732], [9.326, 8.602, 15.672], [4.36, 7.826, 17.693], [9.982, 3.993, 19.704], [2.942, 3.481, 17.381], [5.914, 6.582, 19.669], [9.42, 0.799, 19.394], [10.487, 7.445, 17.007], [3.22, 6.117, 22.258], [5.806, 0.864, 23.36], [4.663, 9.614, 23.784], [7.102, 2.613, 23.729], [4.213, 7.986, 19.65], [0.291, 9.474, 14.354], [9.914, 6.112, 23.782], [1.804, 4.364, 21.774], [6.886, 7.997, 17.602], [8.47, 2.611, 22.258], [8.471, 6.112, 22.257], [4.661, 2.618, 23.786], [8.467, 9.675, 20.236], [3.129, 2.68, 20.147], [10.135, 5.556, 16.65], [9.581, 4.36, 21.974], [8.429, 2.715, 20.167], [3.221, 2.616, 22.257], [7.054, 0.864, 21.773], [7.398, 5.297, 17.831], [5.806, 4.366, 23.361], [8.33, 4.432, 16.177], [7.051, 4.366, 21.774], [8.474, 5.861, 20.122], [1.804, 0.866, 21.772], [9.582, 7.863, 21.97], [5.744, 6.402, 17.038], [0.595, 10.275, 19.415], [3.291, 6.21, 20.133], [5.942, 0.738, 19.614], [9.727, 0.394, 17.311], [4.332, 7.866, 21.971], [9.914, 9.612, 23.784], [3.022, 4.442, 19.228], [4.862, 4.837, 18.184], [6.662, 4.672, 19.592], [3.892, 6.398, 15.72], [4.332, 4.104, 14.76], [6.977, 6.119, 15.38], [6.552, 3.444, 16.188], [5.716, 2.954, 13.791], [4.84, 1.583, 15.484], [5.945, 2.817, 19.167], [8.956, 5.553, 14.35], [4.281, 2.57, 12.424], [0.612, 6.019, 13.7], [0.868, 3.648, 16.817], [4.898, 2.749, 17.218], [1.756, 7.726, 17.798], [7.81, 6.31, 14.275], [2.902, 8.198, 16.235], [1.71, 4.702, 15.232], [1.211, 7.589, 15.137], [9.451, 3.47, 17.829], [4.366, 0.987, 18.381], [4.037, 9.535, 15.302], [1.12, 4.714, 18.694], [9.818, 3.134, 15.281], [0.581, 0.426, 16.978], [8.031, 9.555, 16.886]]}, "structure_after_r2SCAN": {"cell_angstrom": [10.5, 10.5, 29.0], "elements": "Si Si O O O O Si Si O Si Si Si O O Si O O O O O Si Si Si O Si Si O O Si Si O Si O O O O O Si Si O O O O O O O O O O O Si O Si O O O Si O O O Si O O O O O O O O Si Si O O O O O O O O Hf Hf O Hf Hf O O Hf O O Hf Hf O O O Hf O O O O O O O Hf O O Hf Hf Hf Hf O O Hf Hf O O O Hf Hf O O O O O O Hf O O Hf Hf O O O O Hf O O Hf O O O Hf O Hf O O O O Zr O O O O Zr Zr Zr O B Zr O O O O O O O B Zr", "tags": "01010001011101111101010101100000111011110001101110110101101000011001101012222211222222211221121212121111111222211221222111212212121221111122111111111111111111111111111", "positions_angstrom": [[0.085, 1.847, 6.286], [1.052, 8.156, 9.314], [5.733, 1.923, 8.948], [1.646, 2.812, 11.585], [9.48, 2.924, 5.655], [9.494, 8.159, 6.226], [8.336, 3.964, 6.282], [2.548, 9.698, 11.622], [6.788, 7.422, 5.996], [3.16, 2.297, 11.292], [6.824, 2.277, 10.07], [5.169, 0.3, 14.958], [6.843, 3.628, 5.707], [3.68, 8.52, 11.79], [5.054, 8.008, 11.089], [9.922, 0.957, 14.247], [5.596, 6.477, 11.282], [10.054, 8.144, 12.918], [8.656, 5.58, 6.177], [7.444, 0.958, 18.155], [0.212, 9.227, 6.577], [0.217, 3.573, 11.448], [4.4, 2.756, 8.553], [9.68, 2.846, 12.457], [8.275, 7.118, 6.658], [8.765, 7.088, 9.754], [1.453, 9.07, 10.584], [4.267, 8.167, 5.214], [3.259, 9.254, 5.965], [3.869, 7.798, 8.333], [1.657, 8.867, 5.854], [5.261, 3.991, 5.968], [7.634, 2.398, 14.028], [8.083, 5.863, 10.588], [7.55, 7.455, 13.178], [4.216, 2.88, 5.343], [6.094, 9.183, 11.475], [6.608, 10.501, 12.236], [6.714, 5.248, 11.276], [3.587, 3.066, 9.904], [1.594, 2.156, 5.737], [10.28, 0.24, 6.09], [2.362, 7.375, 8.761], [4.877, 8.11, 9.507], [1.797, 9.915, 13.028], [8.092, 7.309, 8.278], [8.28, 1.785, 9.535], [3.126, 0.648, 11.12], [6.566, 3.857, 10.399], [3.715, 9.208, 7.535], [9.237, 2.39, 13.946], [8.516, 8.356, 10.741], [5.203, 6.975, 5.894], [6.645, 4.694, 12.795], [8.313, 3.641, 7.862], [8.093, 9.983, 12.729], [8.538, 8.452, 12.348], [0.012, 2.103, 7.887], [10.392, 7.034, 9.602], [4.516, 6.73, 7.333], [3.172, 1.799, 6.014], [5.078, 5.465, 5.268], [3.427, 1.845, 7.625], [0.353, 5.095, 12.016], [10.113, 3.558, 9.94], [3.462, 0.288, 5.457], [4.916, 3.97, 7.58], [5.56, 0.438, 13.384], [6.645, 1.364, 11.391], [9.313, 2.744, 8.756], [3.204, 5.504, 14.614], [0.502, 9.185, 8.195], [1.152, 10.191, 16.084], [4.323, 4.804, 21.793], [1.846, 3.048, 23.55], [4.656, 6.553, 23.604], [9.905, 3.046, 23.605], [1.847, 6.551, 23.551], [6.524, 10.286, 15.629], [7.616, 8.274, 19.422], [3.213, 10.05, 22.077], [7.095, 10.052, 23.549], [5.8, 8.299, 23.179], [0.549, 4.796, 23.18], [4.323, 1.301, 21.793], [1.795, 8.301, 21.592], [0.548, 8.297, 23.179], [2.618, 6.201, 13.275], [1.342, 1.805, 17.22], [0.551, 1.297, 23.18], [8.464, 10.049, 22.077], [5.855, 9.594, 19.614], [9.216, 8.559, 18.175], [9.575, 1.298, 21.792], [2.134, 1.314, 19.331], [7.046, 8.297, 21.592], [3.206, 10.111, 19.94], [1.846, 10.049, 23.55], [0.402, 2.713, 19.691], [7.097, 6.552, 23.552], [9.295, 8.863, 15.53], [4.363, 8.178, 17.523], [9.926, 4.439, 19.515], [2.886, 3.83, 17.263], [5.911, 6.97, 19.453], [9.407, 1.245, 19.179], [10.455, 7.726, 16.882], [3.212, 6.553, 22.078], [5.798, 1.3, 23.18], [4.655, 10.05, 23.604], [7.093, 3.049, 23.549], [4.21, 8.394, 19.469], [0.266, 9.708, 14.23], [9.906, 6.547, 23.602], [1.795, 4.8, 21.594], [6.925, 8.313, 17.448], [8.462, 3.047, 22.078], [8.463, 6.548, 22.077], [4.653, 3.053, 23.605], [8.434, 10.129, 20.047], [3.122, 3.098, 19.975], [10.059, 5.846, 16.561], [9.573, 4.796, 21.793], [8.379, 3.169, 19.991], [3.213, 3.052, 22.077], [7.045, 1.299, 21.593], [7.384, 5.556, 17.702], [5.798, 4.801, 23.181], [8.305, 4.678, 16.048], [7.043, 4.801, 21.594], [8.479, 6.274, 19.947], [1.796, 1.302, 21.592], [9.574, 8.299, 21.79], [5.756, 6.737, 16.93], [0.566, 10.698, 19.266], [3.288, 6.623, 19.968], [5.963, 1.119, 19.427], [9.736, 0.73, 17.131], [4.324, 8.302, 21.791], [9.905, 10.047, 23.604], [2.979, 4.857, 19.075], [4.819, 5.191, 18.05], [6.622, 5.023, 19.451], [3.879, 6.664, 15.6], [4.278, 4.327, 14.694], [6.983, 6.396, 15.274], [6.502, 3.744, 16.032], [5.703, 3.154, 13.74], [4.836, 1.832, 15.378], [5.911, 3.183, 19.001], [8.959, 5.799, 14.234], [4.245, 2.724, 12.411], [0.608, 6.262, 13.542], [0.85, 3.942, 16.687], [4.844, 3.096, 17.062], [1.732, 7.984, 17.667], [7.816, 6.562, 14.174], [2.867, 8.449, 16.104], [1.672, 5.003, 15.12], [1.159, 7.822, 15.036], [9.44, 3.726, 17.674], [4.374, 1.353, 18.204], [3.94, 9.826, 15.192], [1.077, 5.099, 18.536], [9.817, 3.392, 15.16], [0.587, 0.722, 16.804], [8.05, 9.896, 16.726]]}, "run_times": ["melt and quench of 2 cells with the learned potential PET-MAD, 64 runs (167 atoms): 2,121 to 6,222 s each on 4 vCPUs (AMD EPYC, Intel Xeon).", "r²SCAN relaxation, 128 runs (167 atoms): 126 to 1,137 s each on 16 vCPUs (AMD EPYC, Intel Xeon).", "HSE06 single point, 4 runs (167 atoms): 639 to 1,405 s each on 16 vCPUs (AMD EPYC, Intel Xeon)."]}